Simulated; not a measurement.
{"formula": "KMo2S4", "space_group": "P2", "property": "relaxed structure and formation energy", "method": {"name": "r²SCAN", "program": "dft", "known_error": "On compounds other than oxides and halides in our tests, it missed measured formation enthalpies by 0.06 eV per atom and volumes by 1.6% on average. Its competing phases and elements may have used any of our builds. Put on one zero, their energies agreed within 0.13 meV per atom in nine of ten, but about one magnetic run in fifty ended in another state."}, "notes": ["A learned potential took the relaxation's first steps, and DFT finished it. No distortion of lower symmetry was looked for, except any that an order of spins or orbitals brings, so the crystal may be unstable against one.", "The hull is built from a list of measured and predicted phases of these elements, in the same method. Most of those were relaxed by a learned potential and then loosely by DFT, which in a few left the potential's cell as it was.", "In our tests the cohesive energies of 22 transition metals missed by 0.4 eV per atom on average, and a compound carries its elements' errors in proportion.", "A label such as K1 counts that element's sites, in the structure's order.", "The formation energy is relative to bcc K, bcc Mo and orthorhombic S₈."], "caution": "Some of these results are doubtful; see the notes after them.", "values": {"formation_energy_eV_per_atom": -1.074, "energy_above_hull_meV_per_atom": 0, "cohesive_energy_eV_per_atom": 4.49, "band_gap_eV": 0.28, "gap_is_direct": false, "least_direct_gap_eV": 0.67, "density_g_per_cm3": 3.93, "volume_Å3_per_atom": 21.66, "magnetic_order": "none", "dimensions_of_bonding": 3, "is_polar": true, "nearest_neighbours_Å": {"Mo–S": 2.37, "K–S": 3.1}, "neighbours": {"K1, K2, K3 and K4": "6 S at 3.10 to 3.27 Å", "Mo1 and Mo4": "6 S at 2.37 to 2.57 Å and 3 Mo at 2.71 to 3.04 Å [MoS₆ octahedron, angles 78 to 111°]", "Mo2 and Mo3": "6 S at 2.37 to 2.59 Å and 2 Mo at 2.71 to 2.87 Å [MoS₆ octahedron, angles 77 to 111°]", "S1 and S8": "3 Mo at 2.37 to 2.41 Å and 1 K at 3.10 to 3.12 Å", "S2 and S7": "3 Mo at 2.47 to 2.57 Å and 1 K at 3.10 to 3.11 Å", "S3": "3 Mo at 2.38 Å and 2 K at 3.15 and 3.18 Å", "S4": "3 Mo (1 at 2.44, 1 at 2.45 and 1 at 2.59 Å) and 2 K at 3.14 Å", "S5": "3 Mo (2 at 2.53 and 1 at 2.58 Å) and 2 K at 3.23 and 3.25 Å", "S6": "3 Mo (1 at 2.37, 1 at 2.44 and 1 at 2.45 Å) and 2 K at 3.25 and 3.27 Å"}, "shortest_distances_of_other_pairs_Å": {"K–K": 3.63}, "lowest_mixture_of_other_formulas": [{"formula": "MoS2", "space_group": "P6_3/mmc", "share_of_atoms": 0.506, "formation_energy_eV_per_atom": -0.977, "structure_is_from": "the Materials Project"}, {"formula": "K3MoS4", "space_group": "Pnma", "share_of_atoms": 0.312, "formation_energy_eV_per_atom": -1.192, "structure_is_by_analogy": true}, {"formula": "KMo3S3", "space_group": "P6_3/m", "share_of_atoms": 0.182, "formation_energy_eV_per_atom": -0.946, "structure_is_from": "the Materials Project"}], "energy_above_that_mixture_meV_per_atom": -35}, "structure": {"cell": {"a": 6.612, "b": 5.763, "c": 15.919, "beta": 90.7}, "sites": [["K", "1a", 0, 0, 0], ["K", "1b", 0, 0.2085, 0.5], ["K", "1c", 0.5, 0.2619, 0], ["K", "1d", 0.5, 0.709, 0.5], ["Mo", "2e", 0.0162, 0.3457, 0.7493], ["Mo", "2e", 0.2465, 0.7375, 0.756], ["Mo", "2e", 0.2542, 0.7346, 0.2427], ["Mo", "2e", 0.4765, 0.3478, 0.7502], ["S", "2e", 0.0003, 0.6234, 0.8588], ["S", "2e", 0.0056, 0.9558, 0.3281], ["S", "2e", 0.2442, 0.4661, 0.6432], ["S", "2e", 0.2484, 0.1236, 0.8389], ["S", "2e", 0.2512, 0.133, 0.1687], ["S", "2e", 0.2573, 0.4471, 0.3488], ["S", "2e", 0.4926, 0.9618, 0.6725], ["S", "2e", 0.498, 0.6349, 0.8593]], "relaxed_in": "r²SCAN", "before_relaxation": {"source": "a guess, made by putting other elements into another crystal's structure, and relaxing or resizing it with learned potentials", "space_group": "P1", "cell": {"a": 5.844, "b": 6.564, "c": 16.151, "alpha": 90.06, "beta": 90.5, "gamma": 90.13}, "sites": [["K", "1a", 0, 0, 0], ["K", "1a", 0.064, 0.4939, 0.4962], ["K", "1a", 0.4823, 0.4974, 0.9927], ["K", "1a", 0.7492, 0.9864, 0.4995], ["Mo", "1a", 0.1062, 0.0117, 0.7446], ["Mo", "1a", 0.1116, 0.4652, 0.7449], ["Mo", "1a", 0.1603, 0.5294, 0.2481], ["Mo", "1a", 0.1604, 0.9864, 0.2459], ["Mo", "1a", 0.5075, 0.7599, 0.7411], ["Mo", "1a", 0.5103, 0.213, 0.7413], ["Mo", "1a", 0.5589, 0.2803, 0.2514], ["Mo", "1a", 0.5619, 0.7333, 0.2513], ["S", "1a", 0.2198, 0.7398, 0.8408], ["S", "1a", 0.2379, 0.2381, 0.8499], ["S", "1a", 0.2688, 0.2601, 0.1507], ["S", "1a", 0.2852, 0.7567, 0.1422], ["S", "1a", 0.3764, 0.9855, 0.6361], ["S", "1a", 0.4015, 0.4846, 0.6462], ["S", "1a", 0.4422, 0.5067, 0.357], ["S", "1a", 0.4466, 0.0065, 0.346], ["S", "1a", 0.7269, 0.4841, 0.819], ["S", "1a", 0.7319, 0.9884, 0.8277], ["S", "1a", 0.7691, 0.0042, 0.1738], ["S", "1a", 0.7835, 0.5083, 0.165], ["S", "1a", 0.8852, 0.2374, 0.6577], ["S", "1a", 0.8955, 0.7404, 0.6658], ["S", "1a", 0.9409, 0.7572, 0.3338], ["S", "1a", 0.9482, 0.2596, 0.3267]]}}, "notes_on_the_results": {"notes": ["With a gap as narrow as this crystal's, r²SCAN can put the wrong valley lowest, as it does in Ge.", "The crystal's relaxation began in space group P1 with 28 atoms in the primitive cell, and ended within 0.03 Å of the higher symmetry of space group P2.", "Through its 6 S, each Mo shares edges with 6 Mo. That count leaves out K.", "Another structure of this formula, one built by analogy with a form of KCr₂S₄, in space group P1, is level with the crystal, and has nearly the same volume.", "No moments survive from a start with parallel spins.", "The band gap is indirect, from a point near k = (0.5, 0.32, 0) to the zone-boundary point k = (0, 0.5, 0). The least direct gap lies at the zone-boundary point k = (0, 0.5, 0). Here k is in the reciprocal axes of the conventional cell.", "In r²SCAN, a gap as narrow as this crystal's is often half the real one, or less."]}, "run_times": {"relaxation_and_ground_state": ["The learned potential PET-MAD, first guess at the structure, which DFT may not use (28 atoms): 20 s on 4 vCPUs (Intel Xeon).", "r²SCAN single point, 4 runs (28 atoms): from 16 s (24 k-points, light settings) to 46 s (96 k-points) on 16 vCPUs (Intel Xeon), summing to 2.2 min.", "r²SCAN relaxation, 3 runs (28 atoms): from 48 s (72 k-points, 2 steps) to 3.1 min (32 k-points, 18 steps) on 16 vCPUs (Intel Xeon), summing to 4.9 min.", "r²SCAN single point with band energies, 3 runs (28 atoms, 36 k-points): from 34 s (bands at 17 k-points) to 1.9 min (bands at 135 k-points) on 16 vCPUs (Intel Xeon), summing to 3.1 min.", "Together these used 2.7 vCPU-hours."]}}